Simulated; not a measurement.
{"formula": "La2CSe", "space_group": "R-3m", "property": "orbital make-up of the electronic states", "method": {"name": "r²SCAN, with Löwdin's projections of the states", "program": "our DFT code", "known_error": "In our tests on 61 crystals, our DFT code and VASP agreed within 0.05 eV on a centre and 1 point on a share nine times in ten, but another choice of orbitals often changes a share by 10 to 60% of itself, and typically moves a centre by 0.1 eV, or by 0.3 for an early metal's d and 0.7 for a metal's p."}, "notes": ["Our DFT code projects the states on free atoms' orbitals, made orthogonal by Löwdin's method, and our own script averages over energy, so counts and shares are approximate.", "A shell's centre is the mean energy of the middle 80% of its filled states, over all its element's atoms, and its marks are the means around their 10% and 90% points. Its count includes its share of the bonds, so a formally empty shell has one too.", "Energies are from the Fermi level, and states are counted down to −12 eV, or −17 for La 5d, C 2p and Se 4p. A shell may have gaps between its marks, so its centre is a mean and needn't be a level. Weight in a distant band can pull a mark far out, and the centre too.", "Densities of states are of both spins, and are converged to about 5%, except beside narrow peaks and in dips. Those at the Fermi level are averaged over about 0.1 eV, so beside a steep edge they take in its tail.", "The rest of the states lies in shells that aren't named, such as most elements' outer s, or in no orbital, as between the atoms. Most metals' empty p shells aren't projected on, so their neighbours' counts and shares take in part of that weight.", "The d shell of La is wide enough to take in part of the neighbours' states, so its weight in the filled states and at the Fermi level can be too high.", "The f shell of La is empty in the free atom, so its count is mixed in from other states, and its weight in the filled states and at the Fermi level depends much on the projection.", "These states are calculated without spin–orbit coupling, which would split Se 4p."], "caution": "The crystal's structure or ground state is in some doubt; see the notes after the results.", "values": {"filled_shells": {"La 5d": {"electrons_per_atom": 1.9, "centre_eV": null, "lower_mark_eV": null, "upper_mark_eV": -0.4}, "La 4f": {"electrons_per_atom": 0.2, "centre_eV": -1.22, "lower_mark_eV": -4.4, "upper_mark_eV": -0.4}, "C 2p": {"electrons_per_atom": 3.3, "centre_eV": -0.64, "lower_mark_eV": -2.9, "upper_mark_eV": -0.3}, "Se 4p": {"electrons_per_atom": 4.7, "centre_eV": -2.99, "lower_mark_eV": -3.7, "upper_mark_eV": -1.8}}, "states_at_the_fermi_level_per_eV_per_atom": 0.039, "mean_states_per_eV_per_atom_in_ranges_from_the_fermi_level": {"−1.5 to 0 eV": 1.0, "−0.3 to 0 eV": 0.59, "0 to 0.3 eV": 0.042, "0 to 1.5 eV": 0.25}, "shares_at_the_fermi_level_percent": {"C 2p": 56, "La 5d": 29, "Se 4p": 6, "La 4f": 2, "the rest": 8}, "states_at_the_fermi_level_per_eV_per_atom_of_its_element": {"La 5d": 0.023, "La 4f": 0.001, "C 2p": 0.088, "Se 4p": 0.009}}, "structure": {"cell": {"a": 4.043, "c": 21.095}, "sites": [["La", "6c", 0, 0, 0.2642], ["C", "3a", 0, 0, 0], ["Se", "3b", 0, 0, 0.5]], "relaxed_in": "r²SCAN", "starting_structure": "a calculated one from the Alexandria database"}, "ground_state": {"method": "r²SCAN", "program": "our DFT code", "energy_above_hull_meV_per_atom": 57, "magnetic_order": "none"}, "notes_on_the_results": {"notes": ["Part of La 5d lies far down, among the s bands, which pull its lower mark down to −10.2 eV, and can pull its centre too, which comes out at −2.37 eV, so neither is given as a value.", "Within 1.5 eV of the Fermi level the density of states, per eV and atom and averaged over about 0.1 eV, is highest (2.25) at −0.60 eV. It stays above half of that from −0.88 to −0.23 eV. Within 1.5 eV of the Fermi level it is lowest (0.026) at +0.05 eV.", "The remaining notes are on the crystal's structure and ground state.", "The ground state's bands, in r²SCAN, touch or overlap only slightly, and that functional can close a real gap."]}, "run_times": {"this_property": ["Our DFT code, r²SCAN single point with density of states (4 atoms, 10×10×10 k-mesh, 19×19×19 k-mesh for the density of states): 16 s on 16 vCPUs (AMD EPYC)."]}}